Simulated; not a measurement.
{"film": "amorphous In–Ga oxide (In:Ga = 2:1)", "defect": "one added H", "series": "Added H atoms in amorphous In–Ga oxide (In:Ga = 2:1), from site to site", "method": "Plane-wave PAW DFT in our DFT code, at the one k-point (¼, ¼, ¼) and at the film's own fixed lattice. r²SCAN found the structures, with the middle of a smooth cutoff at 330 eV in the searches and then at 540 eV. HSE06, DD-PBE0 and HISS are single points at those structures, at 510 eV. DD-PBE0 has 1/ε∞ = 0.259 of exact exchange, by the film's calculated ε∞, and HISS is a double range-separated hybrid. An even number of electrons was relaxed without spin, and then tested for a lower magnetic state in r²SCAN, but in the hybrids only at saddles with a narrow gap. \"HSE06, relaxed\" is no single point, but has each structure converged again in HSE06. At each charge DFT relaxed starting structures about the site, and for a full shell that stayed there a learned potential proposed more. The lowest form at the site was taken, which needn't be the lowest in the cell. Where hops were searched, it then settled, step by step, into any lower minimum that it reaches with its electrons kept, either over less than 0.2 eV or, if that minimum is no hop away, by a way no higher than its lowest hop. Values are for the settled form unless they say otherwise. H was searched throughout one sphere, of radius 3.5 Å about an O, so its forms lie at different places. At +1 it's a hydroxyl. At −1 it was searched as H⁻ on metal, and separately as a hydroxyl beside two electrons that metals trap within 4.2 Å of the H, and a level takes the lower of those in each method unless it says otherwise. That second search mostly began by drawing two metals together as the O between them made way. It had no learned potential, hops or settling, so how fast its form arises is unknown, and charge 0 wasn't started from it. A formation energy has the Fermi level at the conduction edge, counts O from ½O₂ and H from ½H₂ at rest, and has Kumagai and Oba's correction for a charge's images. A level (q/q′) is the Fermi level at which those charges tie. Levels are counted from the same method's conduction edge in the perfect cell, with its atoms at rest, so a negative one is in the gap and a positive one in the band. That edge is at Γ, from a 2×2×2 mesh. Electrons that spread over more than a quarter of the atoms are the band's, and give no value. Atoms' shares and charges, lengths and harmonic wavenumbers are r²SCAN's. A free energy adds the ideal gas and three modes for each atom that comes or goes, and no other change in the film's vibrations or edges. To see whether the glass itself had relaxed, each full shell's form was undone, with any missing O put back in the best of up to 25 holes. A form one hop away wasn't, and may include such a gain. It's the end of one of the lowest few hops, and others may end lower. In, Ga and Zn count as bonded to O within 2.65, 2.35 and 2.5 Å, and to H within 2.45, 2.2 and 2.25. A bond to O is broken or made if it passes that by 0.15 Å on both sides. Coordinates are in Å from the O, the vacant site, the H or the middle of two H.", "film's_making": "The film is modelled by 8 cubic, periodic and stoichiometric cells of 180 atoms, with no surface and no hydrogen of their own. A learned potential cooled each from a melt, at 10 K/ps from 1,900 to 700 K, at no pressure. r²SCAN relaxed the cells to zero pressure, though a cube keeps a shear stress of about 1 GPa, and aged them: it put a vacancy (neutral, and +2) or a proton at each O, or a hydride beside each metal atom, relaxed, undid that and relaxed again, and kept any form that was over 0.04 eV lower with no O–O or metal–metal bond. A wider search can still find lower ones. A sputtered or ALD film isn't made so, and its structure may differ.", "known_errors": "At 34 sites r²SCAN's search was repeated with twice the effort and another seed. Of their 60 forms, 49 kept their energy within 0.05 eV. Seven came out lower, by up to 0.4 eV (about 30% of r²SCAN's gap), and four higher, by up to 0.75. Forms in five compositions were relaxed again in cells eight times as large, in r²SCAN at the lower cutoff and with no new search. Some bare vacancies then gave their electrons to the band, and fell by 0.4 to 1.5 eV (30% of r²SCAN's gap or more), so the small cell can hold forms that a film wouldn't. They were all three neutral ones whose filled level lay within 0.3 eV of the conduction edge, three of 13 from there to 0.7, and seven of nine at +1 within 0.6, but none of 13 deeper forms. With electrons kept at the defect, 39 levels moved by 0.05 eV (root mean square; 4% of that gap), and 81 formation energies by 0.06, but 20 others, in which more than five atoms move over 0.5 Å, by 0.18 (15%). At the same structures, 16 r²SCAN levels differed in VASP by 0.04 eV, and 40 formation energies by 0.07 (root mean squares; 3 and 5% of the gap). From each method's conduction edge, 29 levels lay on average 0.57 eV higher in r²SCAN than in the RPA with G₀W₀'s edge, and 0.40 higher in HSE06 (19 and 14% of G₀W₀'s gap). DD-PBE0's and HISS's differed from the RPA's by 2 and 5% of it (root mean squares), though their gaps are 17% wider. Those tests were made before the hydroxyl was searched at −1. With about twice the starts its energy stayed within 0.05 eV at 17 of 24 sites, fell at six, by up to 0.3 eV (about 25% of r²SCAN's gap), and rose at one, by 0.4. A site then also starts from the whole cell's other minima, which lowered about one in eight, by a median of 0.3 eV and up to 1.2. Others may be missed by as much. In cells eight times as large, 20 forms with two electrons trapped beside one H were relaxed again too. Five of the nine whose filled level lay over r²SCAN's conduction edge or within 0.3 eV of it gave them to the band, but none of 11 deeper ones. With their electrons kept, their levels moved by 0.05 eV (root mean square; 3% of r²SCAN's gap). With the hydroxyl, 13 r²SCAN levels differed in VASP by 0.02 eV (2% of the gap), and 11 lay on average 0.57 eV over the RPA's, HSE06's 0.36 over, DD-PBE0's 0.04 under and HISS's 0.06 over (19, 12, 1 and 2% of G₀W₀'s gap). The correction for images puts its whole charge at the H, which by a model of two point charges lowers its level by about 0.02 eV.", "lab_check": "We found no measured thermodynamic level or formation energy of this defect in an amorphous film, so those and their trends with composition are unchecked. r²SCAN and HSE06 make H a shallow donor in crystalline ZnO, In₂O₃ and β-Ga₂O₃, as H or muonium is observed to be, while DD-PBE0 and HISS put its (+1/−1) level 0.3 eV under β-Ga₂O₃'s conduction edge. In dense amorphous InGaZnO₄ each method makes the lowest H⁺ stabler than the lowest H⁻ up to the conduction edge, in all eight cells, and in HSE06 no neutral atom was stable at any of 58 sites, as measured carriers and muons imply. A hydroxyl beside two trapped electrons, which was searched after that check, is stabler than the cell's lowest H⁺ at the edge in one of them in DD-PBE0 and HISS, and in none in r²SCAN or HSE06. With no bar set, H⁻'s filled level there (at the 50 or so sites where it stood out from the valence band) was on average 27% shallower in HSE06 than a measured state that grows with H but may be OH's, and 3 to 6% deeper in HISS and DD-PBE0. Five of hydrogen's harmonic wavenumbers in crystalline ZnO and In₂O₃ were 5.3% from measured ones in r²SCAN (root mean square, with the stretches' anharmonicity taken out), which just misses our bar of 5%. HSE06's gap of amorphous InGaZnO₄ is 21% under measured ones, and DD-PBE0's and HISS's are 8 to 9% over.", "cell": {"atoms": "In48 Ga24 O108", "side_Å": 13.25, "film's_density_g/cm³": 6.44}, "site": "cell 1, site 125, an O that was chosen at random, apart from its cell's others", "cell's_gap_eV": {"r²SCAN": 1.44, "HSE06": 2.44, "DD-PBE0": 3.22, "HISS": 3.4, "HSE06, relaxed": 2.55}, "calculated_static_permittivity_in_the_correction": 14.8, "charges": [{"charge": "+1", "starting_structures": "57, of which 13 went to another place or bonding", "hydrogen_is": "a hydroxyl", "hydrogen": [{"nearest_O_Å": 0.973, "next_O_Å": 2.25, "between_those_O_Å": 2.97, "nearest_O's_metals": "Ga at 1.91 Å (5 O), In at 2.32 Å (6 O)", "Bader_charge_e": 0.6}], "from_the_chosen_site_Å": 3.14, "film's_change": {"furthest_move": "Ga by 0.90 Å", "move_over_0.5_Å": "1 Ga", "bonds_broken": "1 Ga–O", "bonds_made": "1 Ga–O"}, "atoms_within_3.5_Å_xyz": "H 0.00 0.00 0.00; O -0.21 0.94 -0.10; O 1.41 -1.29 -1.18; O 0.28 -1.67 1.61; Ga 1.14 1.91 0.84; O -2.19 -1.06 -0.52; In -2.46 0.99 -0.67; Ga 1.29 -0.02 -2.49; O 2.63 0.70 0.90; Ga 2.93 -0.71 -0.22; O 0.46 1.57 2.61; O 1.81 1.68 -1.88; In -1.95 -2.15 1.32; In -0.26 -0.33 3.17; O -2.19 -0.38 2.38", "H's_wavenumbers_cm⁻¹": [3626, 1070, 567], "formation_energy_eV": {"r²SCAN": -1.54, "HSE06": -1.35, "DD-PBE0": -1.01, "HISS": -0.96, "HSE06, relaxed": -1.28}, "of_which_the_images'_correction_in_r²SCAN_eV": 0.08}, {"charge": "0", "searched_without": "any start from the hydroxyl beside trapped electrons, which with one electron may be a form too, and the lowest", "starting_structures": "2, of which 1 trapped their charge elsewhere in the film and 1 gave electrons to the conduction band", "no_form": "r²SCAN found none here, and the hybrids weren't tried."}, {"charge": "−1", "searched_as": "H⁻ on metal", "starting_structures": "44, of which 6 went to another place or bonding and 14 gave electrons to the conduction band", "hydrogen_is": "H on metal", "hydrogen": [{"nearest_O_Å": 2.463, "its_metals": "Ga at 1.81 Å (5 O), In at 1.83 Å (4 O)", "Bader_charge_e": -0.47}], "from_the_chosen_site_Å": 2.34, "film's_change": {"furthest_move": "O by 0.63 Å", "move_over_0.5_Å": "1 O and 1 In", "bonds_broken": "1 In–O"}, "atoms_within_3.5_Å_xyz": "H 0.00 0.00 0.00; Ga -0.91 0.36 -1.52; In 1.52 -0.83 0.59; O -2.44 0.22 -0.28; O -0.69 2.22 -0.97; O 0.22 -2.61 0.23; O 2.56 0.76 -0.34; O 0.80 0.22 -2.58; O -1.23 -1.46 -2.14; In -0.54 2.61 1.08; O -1.50 -0.90 2.30; O 1.12 1.85 2.05; Ga -1.26 -2.43 1.28; Ga 2.21 1.27 -2.08; O 1.71 -1.15 2.61; In 0.43 -2.74 -1.88; O 2.56 -2.01 -1.00", "H's_wavenumbers_cm⁻¹": [1630, 817, 749], "highest_filled_Kohn–Sham_level_with_over_8%_on_H,_where_near_or_over_the_valence_edge_eV": {"r²SCAN": -1.12, "HSE06": -1.95, "DD-PBE0": -2.71, "HISS": -2.78, "HSE06, relaxed": -1.99}, "formation_energy_eV": {"r²SCAN": 1.67, "HSE06": 1.56, "DD-PBE0": 1.22, "HISS": 1.2, "HSE06, relaxed": 1.54}, "of_which_the_images'_correction_in_r²SCAN_eV": 0.08, "to_add_for_a_free_energy_eV": {"for its H, against 0.05 bar of H₂": {"100 °C": 0.31}}}, {"charge": "−1", "searched_as": "a hydroxyl beside two trapped electrons", "starting_structures": "95, of which 57 gave electrons to the conduction band, 4 trapped their charge elsewhere in the film and 8 went to another place or bonding", "hydrogen_is": "a hydroxyl", "hydrogen": [{"nearest_O_Å": 0.995, "next_O_Å": 1.63, "between_those_O_Å": 2.62, "nearest_O's_metals": "In at 2.08 Å (6 O), In at 2.18 Å (5 O)", "Bader_charge_e": 0.6}], "trapped_electrons": {"of_the_highest_filled_level": "Ga with 3 O has 25% (and gains 0.75 e), In with 5 O has 12% (and gains 0.32 e)", "closest_of_those_metals": "Ga–In at 2.68 Å, against 3.38 in the perfect film"}, "from_the_chosen_site_Å": 2.61, "film's_change": {"furthest_move": "O by 1.93 Å", "move_over_0.5_Å": "1 O", "bonds_broken": "1 Ga–O"}, "atoms_within_3.5_Å_xyz": "H 0.00 0.00 0.00; O -0.90 0.35 -0.24; O 1.47 -0.51 0.47; In -2.01 -1.41 -0.24; O -0.24 -1.78 -1.71; Ga 1.00 -2.28 -0.30; O -0.38 -2.31 1.04; In 2.17 1.36 -0.33; In -1.38 1.89 1.21; O 0.36 2.68 0.07; O 1.07 1.33 -2.29; In 1.43 0.06 2.54; In -0.77 2.51 -1.77; O 0.16 1.77 2.69; In 0.18 -0.38 -3.23", "H's_wavenumbers_cm⁻¹": [3063, 1258, 981], "trapped_electrons'_Kohn–Sham_level_eV": {"r²SCAN": -0.16, "HSE06": -0.66, "DD-PBE0": -1.36, "HISS": -1.15, "HSE06, relaxed": -0.82}, "formation_energy_eV": {"r²SCAN": 1.11, "HSE06": 0.95, "DD-PBE0": 0.63, "HISS": 0.7, "HSE06, relaxed": 0.91}, "of_which_the_images'_correction_in_r²SCAN_eV": 0.06, "to_add_for_a_free_energy_eV": {"for its H, against 0.05 bar of H₂": {"100 °C": 0.45}}, "relaxed_at_+1,_in_r²SCAN_at_the_lower_cutoff": {"over_the_form_given_at_+1_eV": 0.9, "film's_furthest_atom_from_its_first_place_Å": 0.89}}], "level_(+1/−1)_from_the_conduction_edge_eV": {"r²SCAN": 1.33, "HSE06": 1.15, "DD-PBE0": 0.82, "HISS": 0.83, "HSE06, relaxed": 1.1}, "that_level_with_each_form_at_−1_eV": {"searched as H⁻ on metal": {"r²SCAN": 1.6, "HSE06": 1.45, "DD-PBE0": 1.12, "HISS": 1.08, "HSE06, relaxed": 1.41}, "searched as a hydroxyl beside two trapped electrons": {"r²SCAN": 1.33, "HSE06": 1.15, "DD-PBE0": 0.82, "HISS": 0.83, "HSE06, relaxed": 1.1}}, "stable_charge_at_the_conduction_edge,_before_any_hop": {"r²SCAN": "+1", "HSE06": "+1", "DD-PBE0": "+1", "HISS": "+1", "HSE06, relaxed": "+1"}, "those_methods_agree_on_it": true, "repeats": [{"method": "Exact exchange with RPA correlation in our DFT code, on r²SCAN's orbitals, with a screening cutoff of 200 eV and at the same k-point and structures. The program warns of so coarse a mesh, but in one InGaZnO₄ cell a 2×2×2 one moved a level and two barriers by under 0.01 eV (about 1% of a barrier). The gap and the edge are G₀W₀'s, on r²SCAN, with a 2×2×2 mesh and a screening cutoff of 100 eV, and the images' correction is r²SCAN's.", "cell's_gap_eV": 2.74, "level_(+1/−1)_with_the_first_form_at_−1,_from_the_conduction_edge_eV": 1.05}], "notes": ["In the second form at −1, in r²SCAN, the highest filled level lies over the conduction edge or within 0.3 eV of it, so in a larger cell the band may take its electrons.", "In the second form at −1, the film doesn't go back once the defect is undone, but in r²SCAN stays 0.67 eV over where it began."], "note_on_the_runs": "A run of rough relaxations has up to four, with the time of all and the steps of the longest.", "run_times": ["rough r²SCAN relaxations of a search, in our DFT code, 31 runs (180 to 181 atoms): 105 to 697 s each on 8 vCPUs (AMD EPYC).", "relaxations with a learned potential, and not DFT, 2 runs (181 atoms): 4 to 9 s each on one shared H100.", "r²SCAN relaxation and single point, in our DFT code, 4 runs (180 to 181 atoms): 177 to 399 s each on 8 vCPUs (AMD EPYC, Intel Xeon).", "single points in HSE06, DD-PBE0, HISS, with the search for lower states, in our DFT code, 3 runs (180 to 181 atoms): 39 to 48 s each on one H200.", "HSE06 relaxation and single point, in our DFT code, 3 runs (180 to 181 atoms): 21 to 25 s each on one H200.", "r²SCAN force constants by finite differences, in our DFT code, 3 runs (181 atoms): 187 to 794 s each on 8 vCPUs (AMD EPYC, Intel Xeon).", "the molecule H₂ in each method, in our DFT code (2 atoms): 61 s on one H200.", "rough r²SCAN relaxations of a search, in our DFT code, 26 runs (180 to 181 atoms): 222 to 2,978 s each on 4 vCPUs (AMD EPYC, Intel Xeon).", "single points in HSE06, DD-PBE0, HISS, with the search for lower states, in our DFT code (181 atoms): 44 s on one H100.", "HSE06 relaxation and single point, in our DFT code (181 atoms): 34 s on one H100.", "single point with r²SCAN, then GW, in our DFT code (180 atoms): 38 s on one H200.", "single point with r²SCAN, then the RPA, in our DFT code, 2 runs (181 atoms): 99 to 107 s each on one H200.", "rough r²SCAN relaxations of a search, in our DFT code (180 atoms): 18 s on one H200.", "r²SCAN relaxation and single point, in our DFT code (180 atoms): 16 s on one H200.", "single points in r²SCAN, HSE06, DD-PBE0, HISS, with the search for lower states, in our DFT code (180 atoms): 141 s on one H200.", "single points in HSE06, with the search for lower states, in our DFT code (180 atoms): 38 s on one H200."]}